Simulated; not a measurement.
{"material": "amorphous SiO₂/largely crystalline HfO₂ with an oxide layer of 75% B and 25% Ce", "family": "dipole layers between amorphous silica and largely crystalline hafnia", "design": {"dopant": "B", "codopant": "Ce", "share": 25}, "added_cations_1e14_per_cm2": {"B": 5.44, "Ce": 1.81}, "method": "Learned potentials made this structure. NEP89 quenched the two films, and PET-MAD relaxed them, and then, with every mass set to 25 u, melted the middle of the stack at 5000 K, held it at 3200 K for 4.5 ps, cooled it to 1400 K in 9 ps and then to 100 K, and relaxed it. r²SCAN at 500 eV (PAW, Γ point, dipole correction) then relaxed it for up to 12 steps, towards 0.12 eV/Å. Atoms tagged 0 stayed where the potentials put them, and those tagged 2 moved as one body. The undoped stacks' and crystalline oxides' values were calculated beforehand in the DFT code, with the same PAW files. A threshold shift is the vacuum step of a blank, which is the same stack with a layer of HfO₂, less this stack's.", "check_against_measurements": "This method missed its check: for six elements, differences between mean shifts were 0.32 V off, where 0.25 was allowed and predicting no change gives 0.44. That supports a large change's direction, and not its size. The other quantities are unchecked. No measured shift was compared for B. No measured shift was compared for Ce.", "limits": "There is no silicon channel, gate metal or fixed charge, and the layer was put at the interface by hand. The potentials have no explicit long-range electrostatics. PET-MAD's energies favour large dipoles more than r²SCAN's do, so it probably exaggerates differences between layers. The slab's free faces can set its gap. The melt's height is fixed by an assumed volume for each oxide, which the added thickness mostly repeats.", "note": "This is one small glass. Its step scatters from glass to glass by 0.6 to 1.2 V, depending on the layer, so only the mean of many is a prediction. A state's shares are as the DFT code divides it among the atoms, and another division would give other shares.", "zero_of_the_shifts": "The blank only adds HfO₂ to HfO₂, which should shift nothing, yet its vacuum step lies 0.26 ± 0.05 V from that of the stack with no layer, for an unknown cause. So the zero of these shifts is unsure by about that much, and those from the blank were mostly more negative than the measured ones.", "threshold_shift_of_all_cells_V": {"mean": -0.508, "standard_error": 0.073, "cells": 122, "mean_from_the_stack_with_no_layer": -0.241}, "r2SCAN": {"vacuum_step_hafnia_less_silica_eV": -0.71, "slab_gap_eV": 0.743, "highest_filled_state_shares": {"O": 0.93, "Si": 0.0, "Hf": 0.07, "B": 0.0, "Ce": 0.0}, "lowest_empty_state_shares": {"O": 0.04, "Si": 0.0, "Hf": 0.0, "B": 0.0, "Ce": 0.96}, "threshold_shift_V": -0.909, "largest_force_left_eV_per_angstrom": 0.119, "dopants": {"B": {"effective_coordination_number": 2.98, "oxygen_bond_angstrom": 1.367, "share_of_its_oxygens_on_Si": 0.21, "share_of_its_oxygens_on_Hf": 0.43}, "Ce": {"effective_coordination_number": 4.86, "oxygen_bond_angstrom": 2.245, "share_of_its_oxygens_on_Si": 0.45, "share_of_its_oxygens_on_Hf": 0.55}}, "Si_O_Si_bridges": 43, "oxygens_on_one_Si": 10, "O_O_bonds": 0}, "structure_from_the_learned_potentials": {"cell_angstrom": [10.5, 10.5, 29.0], "elements": "O O O O O O Si Si O Si Si O Si Si O O O Si O O O O O Si O Si O O O O O O Si O O Si Si Si O Si O O O O Si O O O Si O O Si Si Si O Si O O O Si O Si O O O Si O O O Si O O O Hf O Hf O O Hf O O O O O Hf Hf O O O O O O Hf O Hf O O O O Hf O O O O O O Hf Hf Hf Hf O O Hf O O O Hf Hf O O O Hf O O O Hf Hf Hf O Hf O O O Hf Hf O O Hf O O O O O Hf B Ce O O O O O B B O O O B O B O O B O Ce O", "tags": "010010110101110000001111100001100101110110010101000011100010001111111111211221122212122212112112111122211112121122222122212122222121121112112111111111111111111111111", "positions_angstrom": [[6.141, 8.973, 7.431], [0.602, 3.935, 12.344], [9.391, 1.949, 9.191], [10.166, 5.298, 6.385], [1.214, 7.788, 9.933], [6.963, 2.756, 8.544], [8.38, 3.202, 9.297], [9.22, 8.233, 13.156], [1.742, 6.793, 5.613], [4.439, 8.658, 10.595], [8.683, 5.002, 6.991], [9.031, 0.533, 11.31], [10.395, 4.032, 10.864], [1.23, 5.042, 16.074], [5.403, 3.307, 6.586], [3.148, 7.397, 7.79], [1.824, 9.548, 8.114], [3.17, 6.574, 6.385], [3.683, 3.306, 8.564], [4.172, 9.455, 9.181], [3.359, 9.071, 11.718], [9.136, 1.645, 13.966], [6.762, 6.371, 10.367], [2.496, 3.646, 9.658], [5.964, 8.73, 11.215], [0.199, 6.823, 6.136], [8.494, 9.266, 6.707], [4.538, 7.1, 5.657], [6.724, 8.22, 5.136], [3.196, 4.336, 13.128], [6.205, 4.655, 14.188], [7.877, 6.436, 6.77], [0.592, 8.653, 8.701], [0.902, 3.291, 9.766], [10.077, 9.801, 9.185], [9.04, 0.426, 9.692], [1.407, 6.3, 10.467], [5.754, 1.545, 13.632], [7.638, 0.006, 8.946], [6.837, 7.396, 11.625], [4.707, 0.419, 14.144], [3.407, 5.007, 6.637], [8.854, 4.558, 8.565], [1.891, 6.274, 12.068], [5.357, 8.448, 6.074], [10.452, 5.615, 10.502], [4.016, 9.436, 6.416], [4.976, 2.525, 12.66], [8.147, 7.855, 5.925], [7.968, 3.675, 6.306], [6.979, 1.038, 6.598], [7.304, 10.127, 7.419], [4.098, 3.626, 11.976], [5.282, 5.826, 10.016], [6.916, 0.936, 12.72], [4.506, 4.257, 7.553], [0.11, 7.644, 7.538], [5.345, 5.358, 8.466], [6.175, 6.665, 12.916], [3.329, 9.028, 7.865], [9.567, 7.525, 5.157], [6.842, 2.643, 6.934], [8.817, 3.593, 10.853], [8.626, 9.68, 13.518], [4.261, 7.056, 10.29], [8.489, 0.633, 12.855], [2.433, 5.295, 9.693], [0.243, 8.478, 12.648], [3.048, 2.913, 10.983], [1.697, 4.914, 13.036], [8.387, 7.689, 11.875], [1.189, 1.366, 17.748], [10.446, 3.642, 23.862], [3.802, 9.424, 18.523], [10.308, 5.373, 20.256], [10.444, 10.332, 22.337], [5.195, 9.214, 22.049], [6.818, 5.298, 20.176], [5.31, 6.717, 19.695], [5.194, 6.492, 21.85], [5.195, 3.962, 22.04], [6.943, 3.643, 23.86], [10.486, 2.762, 19.8], [8.694, 9.217, 22.044], [5.186, 1.626, 19.652], [6.945, 5.081, 22.33], [10.447, 6.448, 23.802], [10.442, 1.199, 23.814], [5.267, 5.478, 18.108], [1.694, 9.212, 22.045], [1.66, 4.852, 18.684], [3.643, 5.313, 20.177], [1.694, 7.74, 23.434], [3.282, 7.742, 19.51], [3.616, 4.256, 18.302], [8.696, 3.967, 22.048], [5.362, 0.202, 18.278], [9.653, 9.933, 16.026], [8.62, 5.581, 18.279], [7.117, 9.301, 18.43], [5.202, 1.241, 21.853], [8.695, 6.494, 21.847], [3.442, 8.888, 23.864], [7.099, 0.054, 20.191], [7.456, 8.273, 16.482], [8.235, 0.533, 17.884], [6.922, 4.16, 18.392], [1.695, 2.493, 23.438], [8.924, 6.971, 19.777], [5.194, 7.741, 23.437], [6.162, 6.754, 15.274], [6.964, 2.638, 19.87], [10.447, 5.079, 22.331], [3.445, 6.445, 23.806], [1.699, 6.489, 21.848], [10.443, 8.889, 23.861], [3.445, 10.326, 22.336], [9.549, 7.818, 16.361], [6.944, 6.449, 23.805], [6.945, 8.89, 23.862], [8.696, 1.247, 21.853], [1.491, 1.476, 19.783], [1.697, 3.96, 22.044], [7.07, 7.874, 19.94], [3.446, 3.64, 23.861], [3.446, 5.078, 22.331], [8.694, 7.744, 23.432], [5.196, 2.495, 23.435], [3.447, 1.198, 23.805], [8.682, 1.426, 19.682], [1.691, 1.24, 21.856], [8.714, 2.935, 18.099], [3.38, 0.072, 20.134], [6.945, 10.332, 22.338], [10.212, 4.307, 18.436], [8.973, 8.366, 18.261], [0.268, 7.81, 19.831], [8.695, 2.494, 23.439], [5.359, 8.2, 18.177], [10.406, 0.224, 20.2], [6.949, 1.2, 23.813], [1.158, 0.552, 15.524], [2.651, 10.115, 17.11], [1.694, 6.531, 19.834], [0.419, 9.872, 15.551], [2.184, 8.352, 13.365], [1.249, 5.472, 14.467], [7.27, 4.002, 16.28], [9.055, 7.311, 14.467], [3.262, 2.575, 19.536], [6.079, 9.165, 14.876], [6.595, 3.743, 15.156], [1.732, 0.557, 16.82], [2.762, 4.675, 16.474], [5.234, 2.975, 18.083], [3.767, 8.793, 14.642], [6.2, 6.028, 14.131], [0.197, 3.792, 16.429], [4.842, 9.615, 14.543], [6.401, 2.373, 14.886], [4.957, 4.632, 11.056], [6.538, 8.047, 15.519], [0.882, 8.616, 15.335], [9.066, 1.788, 16.14], [0.415, 6.295, 16.809]]}, "structure_after_r2SCAN": {"cell_angstrom": [10.5, 10.5, 29.0], "elements": "O O O O O O Si Si O Si Si O Si Si O O O Si O O O O O Si O Si O O O O O O Si O O Si Si Si O Si O O O O Si O O O Si O O Si Si Si O Si O O O Si O Si O O O Si O O O Si O O O Hf O Hf O O Hf O O O O O Hf Hf O O O O O O Hf O Hf O O O O Hf O O O O O O Hf Hf Hf Hf O O Hf O O O Hf Hf O O O Hf O O O Hf Hf Hf O Hf O O O Hf Hf O O Hf O O O O O Hf B Ce O O O O O B B O O O B O B O O B O Ce O", "tags": "010010110101110000001111100001100101110110010101000011100010001111111111211221122212122212112112111122211112121122222122212122222121121112112111111111111111111111111", "positions_angstrom": [[6.141, 8.973, 7.431], [0.624, 4.086, 12.42], [9.391, 1.949, 9.191], [10.166, 5.298, 6.385], [1.249, 7.798, 9.901], [6.963, 2.756, 8.544], [8.39, 3.206, 9.307], [9.399, 8.338, 13.096], [1.742, 6.793, 5.613], [4.517, 8.674, 10.578], [8.683, 5.002, 6.991], [9.016, 0.574, 11.3], [10.414, 4.074, 10.921], [1.653, 5.485, 15.999], [5.403, 3.307, 6.586], [3.148, 7.397, 7.79], [1.824, 9.548, 8.114], [3.17, 6.574, 6.385], [3.683, 3.306, 8.564], [4.172, 9.455, 9.181], [3.47, 9.096, 11.72], [9.232, 1.801, 13.885], [6.837, 6.391, 10.377], [2.51, 3.647, 9.668], [6.06, 8.772, 11.142], [0.199, 6.823, 6.136], [8.494, 9.266, 6.707], [4.538, 7.1, 5.657], [6.724, 8.22, 5.136], [3.26, 4.372, 13.115], [6.339, 4.833, 14.242], [7.877, 6.436, 6.77], [0.592, 8.653, 8.701], [0.918, 3.287, 9.858], [10.077, 9.801, 9.185], [9.041, 0.428, 9.692], [1.436, 6.309, 10.407], [5.818, 1.647, 13.697], [7.638, 0.006, 8.946], [6.936, 7.461, 11.606], [4.761, 0.535, 14.225], [3.407, 5.007, 6.637], [8.854, 4.558, 8.565], [2.004, 6.321, 11.957], [5.357, 8.448, 6.074], [10.475, 5.639, 10.488], [4.016, 9.436, 6.416], [5.065, 2.579, 12.656], [8.147, 7.855, 5.925], [7.968, 3.675, 6.306], [6.979, 1.038, 6.598], [7.304, 10.127, 7.419], [4.162, 3.656, 11.97], [5.355, 5.847, 10.014], [6.972, 0.968, 12.825], [4.506, 4.257, 7.553], [0.11, 7.644, 7.538], [5.345, 5.358, 8.466], [6.263, 6.804, 12.93], [3.329, 9.028, 7.865], [9.567, 7.525, 5.157], [6.842, 2.643, 6.934], [8.841, 3.612, 10.865], [8.78, 9.763, 13.51], [4.332, 7.075, 10.276], [8.557, 0.715, 12.869], [2.436, 5.292, 9.62], [0.395, 8.586, 12.52], [3.1, 2.946, 10.992], [1.808, 5.043, 12.998], [8.485, 7.76, 11.878], [1.643, 1.842, 17.66], [10.905, 4.172, 23.734], [4.21, 9.944, 18.374], [10.743, 5.894, 20.118], [10.903, 10.863, 22.209], [5.654, 9.744, 21.922], [7.299, 5.815, 20.034], [5.739, 7.225, 19.565], [5.653, 7.022, 21.722], [5.654, 4.493, 21.912], [7.402, 4.173, 23.732], [10.956, 3.289, 19.72], [9.153, 9.748, 21.916], [5.623, 2.121, 19.529], [7.404, 5.611, 22.202], [10.906, 6.979, 23.674], [10.901, 1.729, 23.686], [5.732, 5.971, 17.985], [2.153, 9.743, 21.917], [2.115, 5.37, 18.559], [4.097, 5.84, 20.036], [2.153, 8.27, 23.306], [3.714, 8.283, 19.402], [4.065, 4.766, 18.178], [9.154, 4.498, 21.92], [5.782, 0.704, 18.144], [9.881, 10.338, 15.888], [9.062, 6.087, 18.093], [7.524, 9.78, 18.306], [5.661, 1.772, 21.725], [9.154, 7.025, 21.72], [3.901, 9.419, 23.736], [7.549, 0.567, 20.049], [7.811, 8.554, 16.411], [8.63, 1.05, 17.738], [7.377, 4.629, 18.294], [2.154, 3.024, 23.311], [9.348, 7.47, 19.652], [5.653, 8.272, 23.309], [6.521, 6.96, 15.277], [7.405, 3.146, 19.758], [10.906, 5.609, 22.203], [3.904, 6.976, 23.678], [2.158, 7.02, 21.72], [10.902, 9.42, 23.733], [3.904, 10.857, 22.208], [9.88, 8.188, 16.278], [7.403, 6.979, 23.677], [7.404, 9.421, 23.735], [9.155, 1.777, 21.725], [1.948, 2.008, 19.676], [2.156, 4.49, 21.916], [7.491, 8.388, 19.813], [3.905, 4.17, 23.733], [3.905, 5.609, 22.203], [9.153, 8.275, 23.304], [5.655, 3.025, 23.307], [3.906, 1.728, 23.677], [9.139, 1.924, 19.586], [2.15, 1.77, 21.728], [9.188, 3.423, 18.028], [3.836, 0.602, 19.985], [7.404, 10.863, 22.21], [10.667, 4.803, 18.348], [9.392, 8.882, 18.146], [0.684, 8.32, 19.723], [9.154, 3.025, 23.311], [5.762, 8.704, 18.054], [10.849, 0.752, 20.07], [7.408, 1.73, 23.685], [1.375, 1.001, 15.478], [3.017, 10.542, 16.934], [2.13, 7.073, 19.703], [0.652, 10.313, 15.449], [2.306, 8.371, 13.346], [1.544, 5.84, 14.373], [7.724, 4.085, 16.103], [9.395, 7.457, 14.443], [3.708, 3.108, 19.418], [6.2, 9.378, 15.015], [6.823, 3.872, 15.105], [2.079, 0.993, 16.712], [3.205, 5.154, 16.332], [5.683, 3.476, 17.973], [3.954, 8.809, 14.564], [6.395, 6.207, 14.159], [0.641, 4.235, 16.357], [4.955, 9.72, 14.582], [6.458, 2.543, 14.9], [5.02, 4.659, 11.05], [6.81, 8.272, 15.544], [1.133, 9.066, 15.209], [9.412, 2.221, 16.058], [0.878, 6.768, 16.705]]}, "run_times": ["melt and quench of 2 cells with the learned potential PET-MAD, 64 runs (165 atoms): 2,127 to 4,550 s each on 4 vCPUs (AMD EPYC, Intel Xeon).", "r²SCAN relaxation, 126 runs (165 atoms): 375 to 9,217 s each on 16 vCPUs (AMD EPYC, Intel Xeon).", "HSE06 single point, 3 runs (165 atoms): 893 to 955 s each on 16 vCPUs (Intel Xeon).", "r²SCAN relaxation, with no result as it passed its time limit: 21,604 s on 16 vCPUs (Intel Xeon)."]}